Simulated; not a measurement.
{"material": "amorphous SiO₂/largely crystalline HfO₂ with an oxide layer of 75% Ge and 25% Dy", "family": "dipole layers between amorphous silica and largely crystalline hafnia", "design": {"dopant": "Dy", "codopant": "Ge", "share": 75}, "added_cations_1e14_per_cm2": {"Dy": 1.81, "Ge": 5.44}, "method": "Learned potentials made this structure. NEP89 quenched the two films, and PET-MAD relaxed them, and then, with every mass set to 25 u, melted the middle of the stack at 5000 K, held it at 3200 K for 4.5 ps, cooled it to 1400 K in 9 ps and then to 100 K, and relaxed it. r²SCAN in our DFT code at 500 eV (PAW, Γ point, dipole correction) then relaxed it for up to 12 steps, towards 0.12 eV/Å. Atoms tagged 0 stayed where the potentials put them, and those tagged 2 moved as one body. The undoped stacks' and crystalline oxides' values were calculated beforehand in our DFT code, with the same PAW files. A threshold shift is the vacuum step of a blank, which is the same stack with a layer of HfO₂, less this stack's. The learned potential is poor for open 4f shells, so it melted Y in place of Dy, and only the DFT relaxation tells the two apart. There Dy is trivalent, with its 4f electrons held in the core, so their levels are left out of the gap.", "check_against_measurements": "This method missed its check: for six elements, differences between mean shifts were 0.32 V off, where 0.25 was allowed and predicting no change gives 0.44. That supports a large change's direction, and not its size. The other quantities are unchecked. Measured with Dy alone, in other stacks: about −0.25 V from a 1 nm cap, of which an unknown share reached the interface (Van Elshocht et al., Journal of Vacuum Science and Technology B 27, 209, 2009). No measured shift was compared for Ge.", "limits": "There is no silicon channel, gate metal or fixed charge, and the layer was put at the interface by hand. The potentials have no explicit long-range electrostatics. PET-MAD's energies favour large dipoles more than r²SCAN's do, so it probably exaggerates differences between layers. The slab's free faces can set its gap. The melt's height is fixed by an assumed volume for each oxide, which the added thickness mostly repeats.", "note": "This is one small glass. Its step scatters from glass to glass by 0.6 to 1.2 V, depending on the layer, so only the mean of many is a prediction. A state's shares are as our DFT code divides it among the atoms, and another division would give other shares.", "caution": "Some of these results are doubtful; see the notes after them.", "zero_of_the_shifts": "The blank only adds HfO₂ to HfO₂, which should shift nothing, yet its vacuum step lies 0.26 ± 0.05 V from that of the stack with no layer, for an unknown cause. So the zero of these shifts is unsure by about that much, and those from the blank were mostly more negative than the measured ones. This layer's mean shift is negative from the blank and positive from the stack with no layer, so the calculation doesn't show which way it moves a threshold.", "threshold_shift_of_all_cells_V": {"mean": -0.14, "standard_error": 0.072, "cells": 127, "mean_from_the_stack_with_no_layer": 0.128}, "r2SCAN": {"vacuum_step_hafnia_less_silica_eV": -1.521, "slab_gap_eV": 3.741, "highest_filled_state_shares": {"O": 0.94, "Si": 0.0, "Hf": 0.04, "Ge": 0.0, "Dy": 0.01}, "lowest_empty_state_shares": {"O": 0.52, "Si": 0.01, "Hf": 0.25, "Ge": 0.15, "Dy": 0.08}, "threshold_shift_V": -0.255, "largest_force_left_eV_per_angstrom": 0.074, "dopants": {"Dy": {"effective_coordination_number": 4.38, "oxygen_bond_angstrom": 2.226, "share_of_its_oxygens_on_Si": 0.1, "share_of_its_oxygens_on_Hf": 0.8}, "Ge": {"effective_coordination_number": 3.95, "oxygen_bond_angstrom": 1.759, "share_of_its_oxygens_on_Si": 0.27, "share_of_its_oxygens_on_Hf": 0.64}}, "Si_O_Si_bridges": 42, "oxygens_on_one_Si": 12, "O_O_bonds": 0}, "structure_from_the_learned_potentials": {"cell_angstrom": [10.5, 10.5, 30.0], "elements": "O O Si O Si Si Si O O O O Si O O O O O O O Si O Si O Si O Si Si O O Si O Si O O O O O Si O O Si O Si Si O O Si O O O O Si Si O O O Si O Si O O O O O O O O Si O Si Si O O O O O Hf O O Hf Hf Hf O O Hf O O O O O Hf O O Hf Hf Hf Hf O O O O O Hf O Hf O O O Hf O O O O O O O Hf Hf Hf Hf Hf O Hf Hf O O O O O O Hf O O Hf O O O Hf O O Hf O O O Ge O Ge O O O O Ge O Ge O Dy O O O O Ge Ge O O Dy O O", "tags": "10101110010010010110101010010010010000111011101000000100111001110110001011212111111121122221121212111121122121122222111111212111111121111221111111111111111111111111111", "positions_angstrom": [[3.56, 1.303, 10.214], [4.858, 1.587, 7.861], [4.895, 6.778, 9.741], [4.294, 5.002, 6.939], [1.614, 9.315, 13.022], [0.35, 4.143, 11.756], [2.731, 5.582, 14.543], [9.667, 4.363, 6.344], [8.791, 8.791, 8.487], [0.276, 2.889, 12.801], [9.619, 6.216, 8.007], [8.195, 3.984, 6.964], [3.856, 5.851, 10.504], [8.882, 0.385, 5.392], [7.023, 5.058, 6.608], [7.155, 4.305, 11.108], [2.601, 3.229, 6.128], [3.544, 1.709, 12.854], [6.354, 2.269, 12.902], [2.325, 1.642, 6.229], [3.295, 4.058, 14.849], [7.65, 1.052, 6.238], [2.757, 9.166, 14.163], [9.894, 7.629, 8.743], [4.792, 10.233, 11.959], [5.708, 5.776, 7.196], [1.197, 8.036, 6.468], [9.34, 1.494, 14.824], [0.794, 8.129, 8.065], [0.125, 5.529, 6.913], [5.566, 7.828, 10.805], [8.999, 10.402, 8.493], [2.305, 1.253, 7.832], [10.381, 5.606, 12.288], [0.942, 1.291, 5.486], [7.701, 0.554, 7.79], [5.988, 5.991, 8.784], [3.509, 1.893, 8.738], [7.011, 10.014, 10.592], [8.544, 0.506, 12.52], [3.356, 4.911, 11.691], [0.524, 9.231, 5.615], [6.042, 9.166, 11.551], [3.456, 0.65, 11.65], [7.693, 2.022, 10.434], [8.339, 3.732, 8.561], [8.238, 3.515, 10.167], [3.242, 3.494, 8.748], [4.696, 9.592, 7.304], [5.389, 7.23, 6.534], [7.774, 2.646, 6.185], [4.857, 0.524, 6.603], [4.173, 8.086, 7.212], [6.521, 4.792, 13.619], [3.883, 7.493, 8.706], [3.593, 0.827, 5.62], [6.193, 3.843, 12.39], [4.547, 1.448, 15.207], [10.209, 7.2, 11.97], [1.544, 5.079, 7.573], [6.196, 0.616, 5.705], [0.329, 10.24, 13.552], [4.612, 3.923, 11.939], [10.017, 7.385, 10.354], [0.556, 6.672, 5.847], [9.424, 0.272, 10.003], [1.929, 4.197, 11.314], [10.387, 0.167, 5.972], [2.803, 8.039, 6.351], [2.924, 4.26, 7.343], [8.177, 0.602, 10.977], [10.269, 0.291, 7.583], [4.994, 2.648, 21.524], [8.492, 1.043, 21.801], [6.101, 4.442, 22.784], [5.043, 6.372, 18.179], [1.826, 6.188, 23.761], [5.045, 6.2, 21.316], [7.903, 9.705, 20.195], [1.547, 6.206, 19.922], [3.892, 4.67, 18.123], [6.421, 2.807, 18.105], [7.611, 2.918, 16.393], [7.563, 6.283, 20.166], [9.512, 0.94, 23.538], [8.505, 4.45, 21.728], [0.471, 4.446, 20.458], [6.1, 0.942, 22.791], [8.298, 2.689, 23.885], [3.156, 7.94, 23.722], [6.989, 6.194, 22.166], [7.598, 2.669, 20.044], [1.694, 1.745, 14.895], [1.827, 9.686, 23.764], [4.023, 7.911, 21.816], [6.99, 2.691, 22.166], [1.517, 2.723, 19.997], [8.296, 6.184, 23.881], [9.928, 6.182, 18.852], [0.457, 7.946, 20.486], [2.951, 7.896, 20.004], [8.523, 7.881, 21.785], [9.513, 4.44, 23.526], [3.565, 6.677, 15.44], [8.616, 9.57, 13.948], [3.152, 0.938, 23.712], [0.075, 2.682, 22.822], [7.554, 4.811, 18.14], [6.99, 9.692, 22.169], [2.943, 4.517, 20.042], [2.542, 6.2, 21.895], [8.295, 9.686, 23.891], [0.074, 6.187, 22.825], [0.074, 9.686, 22.834], [6.099, 7.942, 22.792], [0.787, 4.435, 24.598], [4.073, 4.444, 21.828], [4.12, 0.894, 21.94], [9.451, 2.157, 16.751], [9.042, 4.434, 19.734], [0.109, 5.757, 16.605], [5.238, 3.913, 16.811], [9.512, 7.94, 23.534], [9.028, 7.967, 19.749], [3.154, 4.442, 23.71], [5.22, 1.037, 18.062], [0.516, 0.843, 20.256], [2.544, 9.694, 21.873], [9.928, 2.717, 18.967], [1.427, 8.314, 16.448], [5.751, 0.672, 13.807], [5.07, 9.673, 21.291], [0.786, 0.94, 24.608], [8.973, 0.963, 19.789], [8.842, 6.069, 15.916], [2.684, 2.626, 18.185], [8.005, 0.97, 17.982], [1.826, 2.687, 23.759], [0.785, 7.934, 24.606], [9.328, 9.116, 15.792], [1.683, 9.563, 19.942], [1.997, 5.747, 18.0], [1.198, 5.733, 14.944], [2.458, 2.704, 21.853], [3.254, 2.363, 14.507], [2.179, 10.204, 11.781], [3.487, 1.034, 18.369], [5.257, 3.862, 19.325], [7.027, 10.453, 15.143], [1.108, 7.927, 12.424], [9.79, 3.754, 10.599], [0.271, 1.551, 13.897], [2.534, 10.098, 18.132], [3.116, 8.376, 15.75], [4.552, 9.093, 16.372], [7.089, 4.847, 15.64], [3.132, 0.992, 20.119], [10.42, 3.847, 16.655], [10.2, 9.279, 18.576], [9.084, 7.964, 12.846], [0.154, 9.526, 16.852], [6.7, 6.331, 18.586], [3.065, 5.837, 12.985], [7.439, 7.881, 18.137], [6.473, 9.773, 17.156], [0.34, 0.726, 16.962], [6.618, 9.172, 13.067]]}, "structure_after_r2SCAN": {"cell_angstrom": [10.5, 10.5, 30.0], "elements": "O O Si O Si Si Si O O O O Si O O O O O O O Si O Si O Si O Si Si O O Si O Si O O O O O Si O O Si O Si Si O O Si O O O O Si Si O O O Si O Si O O O O O O O O Si O Si Si O O O O O Hf O O Hf Hf Hf O O Hf O O O O O Hf O O Hf Hf Hf Hf O O O O O Hf O Hf O O O Hf O O O O O O O Hf Hf Hf Hf Hf O Hf Hf O O O O O O Hf O O Hf O O O Hf O O Hf O O O Ge O Ge O O O O Ge O Ge O Dy O O O O Ge Ge O O Dy O O", "tags": "10101110010010010110101010010010010000111011101000000100111001110110001011212111111121122221121212111121122121122222111111212111111121111221111111111111111111111111111", "positions_angstrom": [[3.596, 1.199, 10.16], [4.858, 1.587, 7.861], [4.858, 6.741, 9.739], [4.294, 5.002, 6.939], [1.706, 9.1, 12.909], [0.363, 3.964, 11.726], [2.709, 5.301, 14.48], [9.667, 4.363, 6.344], [8.791, 8.791, 8.487], [0.341, 2.806, 12.89], [9.619, 6.216, 8.007], [8.195, 3.984, 6.964], [3.809, 5.788, 10.458], [8.882, 0.385, 5.392], [7.023, 5.058, 6.608], [7.219, 4.315, 11.095], [2.601, 3.229, 6.128], [3.149, 1.747, 12.645], [6.455, 2.413, 12.971], [2.325, 1.642, 6.229], [3.275, 3.786, 14.793], [7.65, 1.052, 6.238], [2.708, 8.92, 14.16], [9.894, 7.629, 8.743], [4.947, 10.366, 12.019], [5.708, 5.776, 7.196], [1.197, 8.036, 6.468], [9.439, 1.132, 14.713], [0.794, 8.129, 8.065], [0.125, 5.529, 6.913], [5.46, 7.789, 10.845], [8.999, 10.402, 8.493], [2.305, 1.253, 7.832], [10.362, 5.442, 12.184], [0.942, 1.291, 5.486], [7.701, 0.554, 7.79], [5.988, 5.991, 8.784], [3.509, 1.893, 8.738], [6.976, 9.897, 10.523], [8.271, 0.454, 12.527], [3.342, 4.759, 11.589], [0.524, 9.231, 5.615], [6.034, 9.1, 11.559], [3.501, 0.576, 11.614], [7.545, 1.971, 10.385], [8.339, 3.732, 8.561], [8.217, 3.433, 10.154], [3.242, 3.494, 8.748], [4.696, 9.592, 7.304], [5.389, 7.23, 6.534], [7.774, 2.646, 6.185], [4.857, 0.524, 6.603], [4.173, 8.086, 7.212], [6.38, 4.946, 13.536], [3.883, 7.493, 8.706], [3.593, 0.827, 5.62], [6.195, 3.908, 12.346], [4.642, 1.157, 14.851], [10.246, 7.042, 11.909], [1.544, 5.079, 7.573], [6.196, 0.616, 5.705], [0.403, 10.11, 13.27], [4.647, 3.816, 11.784], [10.025, 7.33, 10.325], [0.556, 6.672, 5.847], [9.366, 0.282, 10.024], [1.913, 4.048, 11.204], [10.387, 0.167, 5.972], [2.803, 8.039, 6.351], [2.924, 4.26, 7.343], [8.056, 0.557, 10.936], [10.269, 0.291, 7.583], [4.857, 2.28, 21.442], [8.334, 0.661, 21.723], [5.954, 4.07, 22.698], [4.939, 5.989, 18.125], [1.679, 5.816, 23.675], [4.905, 5.827, 21.234], [7.792, 9.351, 20.074], [1.416, 5.83, 19.845], [3.796, 4.287, 18.02], [6.325, 2.453, 17.966], [7.536, 2.573, 16.21], [7.44, 5.922, 20.074], [9.364, 0.568, 23.453], [8.361, 4.096, 21.648], [0.346, 4.064, 20.406], [5.952, 0.569, 22.705], [8.15, 2.317, 23.799], [3.009, 7.568, 23.636], [6.842, 5.822, 22.08], [7.482, 2.311, 19.977], [1.78, 1.426, 14.93], [1.679, 9.313, 23.678], [3.88, 7.537, 21.738], [6.843, 2.319, 22.08], [1.401, 2.359, 19.903], [8.148, 5.812, 23.795], [9.83, 5.805, 18.804], [0.323, 7.578, 20.458], [2.812, 7.529, 19.917], [8.368, 7.522, 21.699], [9.366, 4.068, 23.44], [3.542, 6.377, 15.387], [8.752, 9.404, 13.908], [3.005, 0.566, 23.626], [-0.072, 2.31, 22.736], [7.44, 4.431, 18.051], [6.843, 9.32, 22.083], [2.827, 4.147, 19.948], [2.405, 5.824, 21.812], [8.148, 9.314, 23.806], [-0.073, 5.815, 22.739], [-0.074, 9.314, 22.748], [5.952, 7.57, 22.707], [0.639, 4.063, 24.512], [3.928, 4.071, 21.754], [3.979, 0.528, 21.862], [9.368, 1.817, 16.655], [8.926, 4.078, 19.665], [0.069, 5.382, 16.519], [5.153, 3.551, 16.698], [9.364, 7.568, 23.448], [8.921, 7.603, 19.665], [3.007, 4.069, 23.624], [5.096, 0.688, 17.929], [0.375, 0.489, 20.18], [2.411, 9.328, 21.792], [9.801, 2.383, 18.854], [1.453, 7.952, 16.431], [6.179, 0.63, 13.721], [4.934, 9.3, 21.205], [0.639, 0.568, 24.522], [8.832, 0.639, 19.715], [8.78, 5.719, 15.899], [2.574, 2.266, 18.092], [7.883, 0.67, 17.9], [1.678, 2.315, 23.673], [0.638, 7.562, 24.52], [9.503, 8.778, 15.623], [1.55, 9.184, 19.87], [1.87, 5.362, 17.926], [1.167, 5.427, 14.868], [2.324, 2.33, 21.769], [3.285, 2.108, 14.369], [2.443, 9.875, 11.689], [3.369, 0.674, 18.272], [5.127, 3.432, 19.2], [7.185, 10.195, 15.169], [1.167, 7.714, 12.344], [9.776, 3.472, 10.629], [0.41, 1.362, 13.85], [2.402, 9.742, 18.056], [3.099, 8.068, 15.695], [4.524, 8.765, 16.35], [7.02, 4.554, 15.522], [3.021, 0.635, 20.023], [10.386, 3.47, 16.512], [10.158, 8.849, 18.479], [9.14, 7.814, 12.789], [0.218, 9.192, 16.81], [6.606, 5.969, 18.483], [3.041, 5.597, 12.934], [7.344, 7.514, 18.031], [6.421, 9.445, 17.085], [0.245, 0.402, 16.966], [6.665, 9.021, 13.037]]}, "notes_on_the_results": {"known_limit": "Where our DFT code holds a lanthanide's 4f shell in the core, it uses pslibrary's PAW files with an added f projector. That projector was set by agreement with VASP, so a repeat in VASP isn't wholly independent. "}, "run_times": ["melt and quench of 2 cells with the learned potential PET-MAD, 64 runs (167 atoms): 2,056 to 4,812 s each on 4 vCPUs (AMD EPYC, Intel Xeon).", "r²SCAN relaxation in our DFT code, 127 runs (167 atoms): 103 to 2,742 s each on 16 vCPUs (AMD EPYC, Intel Xeon).", "HSE06 single point in our DFT code, 4 runs (167 atoms): 572 to 2,752 s each on 16 vCPUs (AMD EPYC, Intel Xeon)."]}